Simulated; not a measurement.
{"formula": "ErZn3", "space_group": "Pnma", "property": "Bader charges", "method": {"name": "r²SCAN, with Bader's analysis of the density", "program": "our DFT code", "known_error": "In our tests on ten compounds of lanthanides with 4f in the core, our DFT code's charge on the lanthanide was 0.03 to 0.08 e higher than VASP's, and no other element's differed by more."}, "notes": ["Sites are numbered by element in the order of the structure's list, and are given only where an element's atoms differ by 0.05 e or more.", "A Bader charge is not an oxidation state: in a salt it's usually smaller, and in an alloy it also counts how the atoms share the space.", "Our own script averages the atoms' charges, and gives any maximum of the density on a bond between two like atoms of a non-metal or metalloid to those atoms.", "Electrons between the atoms, as in an electride, count as an atom's unless the density has a maximum there.", "The remaining notes are on the crystal's structure and ground state.", "Er is calculated as trivalent, with its 4f electrons held in the core, so their moment and levels are left out. Its PAW file is pslibrary's, regenerated with an added f projector that was set by agreement with VASP."], "caution": "The crystal's structure or ground state is in some doubt; see the notes after the results.", "structure": {"cell": {"a": 6.614, "b": 4.288, "c": 9.893}, "sites": [["Er", "4c", 0.2194, 0.25, 0.1624], ["Zn", "4c", 0.0828, 0.25, 0.853], ["Zn", "4c", 0.2806, 0.25, 0.4569], ["Zn", "4c", 0.4621, 0.25, 0.8958]], "relaxed_in": "r²SCAN", "starting_structure": "a calculated one from the Materials Project"}, "values": {"mean_charges_e": {"Er": 1.53, "Zn": -0.51}, "charges_of_unlike_sites_e": {"Zn1": -0.55, "Zn2": -0.58, "Zn3": -0.39}, "mean_basin_volumes_Å3": {"Er": 16.5, "Zn": 17.9}}, "ground_state": {"method": "r²SCAN", "program": "our DFT code", "energy_above_hull_meV_per_atom": 0, "magnetic_order_without_4f_moments": "none"}, "notes_on_the_results": {"notes": ["The remaining notes are on the crystal's structure and ground state.", "Learned potentials relaxed some other structures of this formula and put them higher, and DFT didn't calculate them, so one may still be lower."]}, "run_times": {"this_property": ["Our DFT code, r²SCAN single point with Bader charges (16 atoms, 324 k-points): 24 s on 16 vCPUs (AMD EPYC)."]}}